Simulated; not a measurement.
{"material": "amorphous SiO₂/largely crystalline HfO₂ with an oxide layer of 50% Ge and 50% Lu", "family": "dipole layers between amorphous silica and largely crystalline hafnia", "design": {"dopant": "Ge", "codopant": "Lu", "share": 50}, "added_cations_1e14_per_cm2": {"Ge": 3.63, "Lu": 3.63}, "method": "Learned potentials made this structure. NEP89 quenched the two films, and PET-MAD relaxed them, and then, with every mass set to 25 u, melted the middle of the stack at 5000 K, held it at 3200 K for 4.5 ps, cooled it to 1400 K in 9 ps and then to 100 K, and relaxed it. r²SCAN at 500 eV (PAW, Γ point, dipole correction) then relaxed it for up to 12 steps, towards 0.12 eV/Å. Atoms tagged 0 stayed where the potentials put them, and those tagged 2 moved as one body. The undoped stacks' and crystalline oxides' values were calculated beforehand in the DFT code, with the same PAW files. A threshold shift is the vacuum step of a blank, which is the same stack with a layer of HfO₂, less this stack's.", "check_against_measurements": "This method missed its check: for six elements, differences between mean shifts were 0.32 V off, where 0.25 was allowed and predicting no change gives 0.44. That supports a large change's direction, and not its size. The other quantities are unchecked. No measured shift was compared for Ge. No measured shift was compared for Lu.", "limits": "There is no silicon channel, gate metal or fixed charge, and the layer was put at the interface by hand. The potentials have no explicit long-range electrostatics. PET-MAD's energies favour large dipoles more than r²SCAN's do, so it probably exaggerates differences between layers. The slab's free faces can set its gap. The melt's height is fixed by an assumed volume for each oxide, which the added thickness mostly repeats.", "note": "This is one small glass. Its step scatters from glass to glass by 0.6 to 1.2 V, depending on the layer, so only the mean of many is a prediction. A state's shares are as the DFT code divides it among the atoms, and another division would give other shares.", "zero_of_the_shifts": "The blank only adds HfO₂ to HfO₂, which should shift nothing, yet its vacuum step lies 0.26 ± 0.05 V from that of the stack with no layer, for an unknown cause. So the zero of these shifts is unsure by about that much, and those from the blank were mostly more negative than the measured ones. This layer's mean shift is negative from the blank and positive from the stack with no layer, so the calculation doesn't show which way it moves a threshold.", "threshold_shift_of_all_cells_V": {"mean": -0.124, "standard_error": 0.075, "cells": 124, "mean_from_the_stack_with_no_layer": 0.142}, "r2SCAN": {"vacuum_step_hafnia_less_silica_eV": -1.521, "slab_gap_eV": 3.96, "highest_filled_state_shares": {"Si": 0.0, "O": 0.92, "Hf": 0.03, "Lu": 0.04, "Ge": 0.01}, "lowest_empty_state_shares": {"Si": 0.0, "O": 0.42, "Hf": 0.58, "Lu": 0.0, "Ge": 0.0}, "threshold_shift_V": 0.56, "largest_force_left_eV_per_angstrom": 0.099, "dopants": {"Ge": {"effective_coordination_number": 3.94, "oxygen_bond_angstrom": 1.746, "share_of_its_oxygens_on_Si": 0.31, "share_of_its_oxygens_on_Hf": 0.56}, "Lu": {"effective_coordination_number": 5.23, "oxygen_bond_angstrom": 2.217, "share_of_its_oxygens_on_Si": 0.5, "share_of_its_oxygens_on_Hf": 0.43}}, "Si_O_Si_bridges": 42, "oxygens_on_one_Si": 12, "O_O_bonds": 0}, "structure_from_the_learned_potentials": {"cell_angstrom": [10.5, 10.5, 29.0], "elements": "Si O Si O O Si Si O Si O O O O Si O Si O O O O Si O Si O O Si Si Si O O O O Si O O Si O O O Si O O O Si O Si O O O O O O O Si Si O O O O O O O Si Si Si O Si O O Si O O Hf Hf Hf Hf Hf O O O Hf Hf O Hf Hf O O O O O O Hf O O O O O O Hf Hf O Hf O O O O O O Hf O O O Hf O Hf O Hf Hf O O O O O Hf O Hf O O O O O Hf Hf O Hf Hf O O O O O O O O Lu Ge O Ge O Ge O O O Lu Lu O O Ge O O O O O O Lu O", "tags": "1111001010010000000001011110000101010010101000101011001100011111111100112221222221112211211212121111121211121212221211212212121212211221211121221111111111111111111111", "positions_angstrom": [[7.304, 4.801, 9.023], [10.108, 4.856, 12.083], [0.119, 2.25, 13.318], [6.315, 8.138, 13.104], [0.617, 8.298, 5.705], [5.634, 7.336, 8.386], [6.188, 4.418, 11.49], [6.863, 6.361, 8.836], [7.043, 7.407, 11.871], [8.092, 10.269, 7.782], [0.619, 5.64, 5.841], [4.693, 7.765, 9.65], [3.835, 1.949, 5.215], [0.667, 4.243, 6.671], [4.625, 6.351, 7.56], [8.202, 0.136, 6.187], [4.425, 3.103, 7.457], [7.179, 9.641, 5.375], [0.771, 4.534, 8.27], [8.822, 2.155, 8.416], [4.677, 1.736, 8.295], [6.14, 4.103, 9.892], [8.435, 2.931, 7.049], [2.15, 8.521, 9.824], [4.127, 2.312, 15.682], [10.043, 6.413, 11.651], [3.714, 2.829, 11.198], [1.352, 7.004, 6.301], [7.817, 1.752, 6.064], [5.42, 7.312, 5.214], [9.778, 3.491, 6.349], [10.075, 9.227, 10.214], [3.579, 0.453, 5.858], [4.907, 3.634, 12.024], [2.006, 3.444, 6.238], [3.229, 7.356, 10.288], [9.753, 10.49, 5.707], [1.272, 7.04, 7.935], [2.586, 5.948, 9.732], [5.799, 8.831, 5.78], [1.232, 3.3, 13.943], [2.869, 7.014, 5.753], [3.516, 1.505, 12.147], [7.788, 0.97, 8.83], [6.238, 1.427, 8.619], [0.658, 9.84, 6.203], [8.655, 4.456, 9.938], [2.009, 0.063, 5.648], [10.47, 6.424, 10.085], [0.725, 9.852, 7.812], [8.068, 0.487, 10.327], [7.393, 8.482, 10.655], [3.978, 0.544, 7.436], [3.627, 3.347, 6.061], [9.011, 3.825, 11.44], [1.526, 0.487, 10.128], [5.976, 8.555, 7.373], [4.214, 4.76, 5.462], [7.401, 4.099, 7.572], [0.7, 7.018, 12.584], [9.836, 2.499, 11.853], [3.398, 6.966, 11.843], [8.549, 2.664, 15.607], [1.125, 5.911, 9.06], [8.606, 9.576, 10.925], [4.032, 2.13, 9.746], [0.994, 9.6, 9.421], [8.595, 6.906, 12.139], [4.566, 9.791, 5.297], [4.319, 6.324, 5.957], [7.913, 5.716, 18.013], [2.45, 3.777, 11.33], [6.898, 4.395, 22.254], [9.486, 2.642, 23.353], [4.235, 9.644, 23.346], [3.826, 6.024, 16.371], [9.488, 9.641, 23.35], [8.339, 0.895, 23.778], [5.489, 6.142, 21.77], [2.767, 6.144, 21.966], [1.652, 4.395, 22.257], [7.346, 7.614, 17.853], [6.034, 2.547, 17.83], [0.7, 2.532, 19.512], [9.485, 6.14, 23.352], [5.529, 4.397, 23.729], [9.604, 3.586, 18.7], [0.109, 6.066, 17.755], [0.279, 7.896, 23.719], [7.553, 3.828, 12.157], [6.048, 9.495, 17.734], [1.652, 7.895, 22.249], [6.376, 7.913, 20.061], [8.337, 4.395, 23.781], [4.334, 4.68, 19.726], [0.278, 4.39, 23.727], [7.65, 7.947, 16.021], [9.594, 1.106, 19.509], [4.632, 6.674, 19.619], [2.805, 10.472, 18.775], [2.521, 9.404, 12.345], [6.901, 7.889, 22.251], [1.084, 1.185, 15.637], [2.764, 2.646, 21.969], [1.518, 0.746, 20.189], [1.969, 2.131, 18.027], [5.296, 4.773, 16.16], [0.24, 2.637, 21.771], [5.176, 2.966, 19.696], [8.019, 6.14, 21.959], [9.356, 2.057, 14.343], [5.486, 2.652, 21.77], [6.902, 0.894, 22.251], [2.764, 9.645, 21.958], [10.249, 9.616, 19.686], [5.528, 0.896, 23.718], [7.997, 2.209, 18.838], [5.667, 9.827, 19.68], [8.338, 7.887, 23.778], [5.439, 6.732, 17.9], [8.014, 2.646, 21.964], [3.088, 7.898, 23.776], [8.523, 1.76, 16.948], [4.235, 2.646, 23.356], [1.127, 7.994, 20.148], [1.649, 0.894, 22.252], [6.995, 2.827, 15.137], [3.088, 0.893, 23.777], [8.77, 8.677, 18.919], [0.237, 9.646, 21.765], [5.529, 7.895, 23.722], [0.98, 9.835, 16.046], [2.249, 2.755, 15.988], [3.088, 4.398, 23.786], [4.237, 6.145, 23.355], [1.248, 6.195, 19.308], [5.488, 9.64, 21.763], [1.97, 8.776, 14.752], [6.896, 0.931, 20.07], [2.37, 4.63, 16.498], [0.244, 6.14, 21.772], [0.962, 9.681, 18.08], [0.278, 0.889, 23.725], [8.011, 9.642, 21.969], [2.112, 5.213, 12.833], [2.203, 0.478, 11.761], [3.873, 8.871, 19.468], [4.934, 9.55, 16.326], [0.835, 0.812, 12.904], [9.326, 4.927, 17.517], [4.332, 1.017, 19.539], [6.999, 3.706, 19.955], [2.928, 6.551, 18.404], [7.647, 9.29, 14.464], [0.442, 9.065, 13.201], [1.457, 4.342, 20.103], [3.393, 10.261, 16.873], [5.608, 3.083, 16.161], [9.854, 9.43, 15.031], [9.264, 4.113, 15.975], [3.298, 6.105, 14.377], [4.426, 7.969, 15.77], [5.818, 10.24, 15.034], [6.207, 6.034, 11.609], [3.824, 8.093, 13.637], [8.866, 9.629, 12.515]]}, "structure_after_r2SCAN": {"cell_angstrom": [10.5, 10.5, 29.0], "elements": "Si O Si O O Si Si O Si O O O O Si O Si O O O O Si O Si O O Si Si Si O O O O Si O O Si O O O Si O O O Si O Si O O O O O O O Si Si O O O O O O O Si Si Si O Si O O Si O O Hf Hf Hf Hf Hf O O O Hf Hf O Hf Hf O O O O O O Hf O O O O O O Hf Hf O Hf O O O O O O Hf O O O Hf O Hf O Hf Hf O O O O O Hf O Hf O O O O O Hf Hf O Hf Hf O O O O O O O O Lu Ge O Ge O Ge O O O Lu Lu O O Ge O O O O O O Lu O", "tags": "1111001010010000000001011110000101010010101000101011001100011111111100112221222221112211211212121111121211121212221211212212121212211221211121221111111111111111111111", "positions_angstrom": [[7.28, 4.798, 9.017], [10.015, 4.833, 12.121], [0.102, 2.229, 13.255], [6.315, 8.173, 13.049], [0.617, 8.298, 5.705], [5.634, 7.336, 8.386], [6.149, 4.426, 11.467], [6.863, 6.361, 8.836], [7.056, 7.417, 11.839], [8.092, 10.269, 7.782], [0.619, 5.64, 5.841], [4.702, 7.782, 9.646], [3.835, 1.949, 5.215], [0.667, 4.243, 6.671], [4.625, 6.351, 7.56], [8.202, 0.136, 6.187], [4.425, 3.103, 7.457], [7.179, 9.641, 5.375], [0.771, 4.534, 8.27], [8.822, 2.155, 8.416], [4.677, 1.736, 8.295], [6.098, 4.113, 9.869], [8.435, 2.931, 7.049], [2.156, 8.517, 9.801], [4.096, 2.323, 15.597], [10.03, 6.373, 11.655], [3.665, 2.854, 11.161], [1.352, 7.004, 6.301], [7.817, 1.752, 6.064], [5.42, 7.312, 5.214], [9.778, 3.491, 6.349], [10.092, 9.216, 10.206], [3.579, 0.453, 5.858], [4.819, 3.713, 11.994], [2.006, 3.444, 6.238], [3.236, 7.358, 10.263], [9.753, 10.49, 5.707], [1.272, 7.04, 7.935], [2.62, 5.947, 9.691], [5.799, 8.831, 5.78], [1.214, 3.283, 13.881], [2.869, 7.014, 5.753], [3.49, 1.55, 12.143], [7.788, 0.97, 8.83], [6.238, 1.427, 8.619], [0.658, 9.84, 6.203], [8.621, 4.452, 9.936], [2.009, 0.063, 5.648], [10.492, 6.379, 10.1], [0.725, 9.852, 7.812], [8.073, 0.486, 10.322], [7.412, 8.472, 10.609], [3.978, 0.544, 7.436], [3.627, 3.347, 6.061], [8.96, 3.797, 11.425], [1.537, 0.492, 10.099], [5.976, 8.555, 7.373], [4.214, 4.76, 5.462], [7.401, 4.099, 7.572], [0.702, 6.972, 12.574], [9.82, 2.482, 11.793], [3.398, 6.956, 11.813], [8.528, 2.676, 15.514], [1.142, 5.902, 9.056], [8.616, 9.571, 10.892], [4.027, 2.118, 9.744], [1.004, 9.602, 9.41], [8.605, 6.934, 12.132], [4.566, 9.791, 5.297], [4.319, 6.324, 5.957], [7.885, 5.724, 17.867], [2.375, 3.771, 11.255], [6.837, 4.443, 22.162], [9.424, 2.69, 23.261], [4.174, 9.692, 23.253], [3.805, 6.036, 16.311], [9.426, 9.689, 23.258], [8.277, 0.943, 23.686], [5.428, 6.191, 21.678], [2.706, 6.192, 21.873], [1.59, 4.443, 22.164], [7.309, 7.624, 17.778], [5.994, 2.577, 17.737], [0.651, 2.572, 19.416], [9.423, 6.188, 23.26], [5.468, 4.446, 23.637], [9.56, 3.626, 18.596], [0.093, 6.089, 17.649], [0.217, 7.945, 23.627], [7.491, 3.766, 12.12], [6.026, 9.515, 17.663], [1.59, 7.943, 22.157], [6.332, 7.956, 19.981], [8.276, 4.443, 23.688], [4.274, 4.71, 19.656], [0.217, 4.438, 23.634], [7.609, 7.992, 15.956], [9.544, 1.143, 19.418], [4.581, 6.717, 19.543], [2.762, 10.51, 18.694], [2.545, 9.414, 12.293], [6.839, 7.938, 22.158], [1.074, 1.172, 15.563], [2.703, 2.695, 21.877], [1.469, 0.793, 20.103], [1.921, 2.169, 17.942], [5.268, 4.784, 16.071], [0.179, 2.685, 21.678], [5.129, 3.008, 19.596], [7.958, 6.189, 21.867], [9.332, 2.033, 14.268], [5.424, 2.701, 21.677], [6.84, 0.943, 22.159], [2.703, 9.693, 21.865], [10.202, 9.656, 19.594], [5.466, 0.944, 23.626], [7.954, 2.251, 18.748], [5.62, 9.87, 19.594], [8.277, 7.936, 23.686], [5.405, 6.728, 17.84], [7.952, 2.694, 21.872], [3.027, 7.946, 23.684], [8.482, 1.791, 16.865], [4.174, 2.694, 23.263], [1.076, 8.037, 20.061], [1.588, 0.942, 22.159], [6.98, 2.862, 15.042], [3.027, 0.941, 23.684], [8.741, 8.68, 18.846], [0.176, 9.694, 21.673], [5.468, 7.943, 23.63], [0.958, 9.828, 15.976], [2.216, 2.763, 15.896], [3.026, 4.446, 23.694], [4.175, 6.193, 23.263], [1.192, 6.234, 19.227], [5.426, 9.688, 21.67], [1.963, 8.775, 14.691], [6.846, 0.977, 19.985], [2.366, 4.631, 16.426], [0.182, 6.188, 21.68], [0.922, 9.72, 18.005], [0.217, 0.938, 23.632], [7.95, 9.69, 21.876], [2.132, 5.216, 12.798], [2.214, 0.49, 11.727], [3.831, 8.911, 19.378], [4.917, 9.587, 16.253], [0.823, 0.796, 12.843], [9.313, 4.951, 17.387], [4.292, 1.052, 19.453], [6.946, 3.752, 19.865], [2.878, 6.584, 18.34], [7.646, 9.34, 14.401], [0.446, 9.038, 13.134], [1.39, 4.383, 20.015], [3.379, 10.292, 16.809], [5.583, 3.096, 16.059], [9.844, 9.424, 14.962], [9.283, 4.11, 15.86], [3.302, 6.128, 14.332], [4.423, 7.994, 15.725], [5.807, 10.297, 14.975], [6.229, 6.039, 11.594], [3.839, 8.113, 13.588], [8.871, 9.632, 12.476]]}, "run_times": ["melt and quench of 2 cells with the learned potential PET-MAD, 64 runs (166 atoms): 2,081 to 5,269 s each on 4 vCPUs (AMD EPYC, Intel Xeon).", "r²SCAN relaxation, 128 runs (166 atoms): 111 to 739 s each on 16 vCPUs (AMD EPYC, Intel Xeon).", "HSE06 single point, 4 runs (166 atoms): 415 to 2,049 s each on 16 vCPUs (AMD EPYC, Intel Xeon)."]}